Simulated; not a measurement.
{"formula": "Ta3W2Pd", "space_group": "P4/mmm", "property": "electric field gradients and quadrupole couplings", "method": {"name": "r²SCAN", "program": "our DFT code", "known_error": "In our tests on 74 crystals, 83 quadrupole couplings of various elements lay typically 10% from the measured ones, and within 25% four times in five, though small ones can be far off."}, "notes": ["The gradients are for atoms at rest. Vzz is the tensor's principal value of largest size. A coupling is the size of eQVzz/h, for the isotope's tabulated quadrupole moment Q (Stone, IAEA, INDC(NDS)-0833, 2021). A site's number counts its element's sites in the structure's order.", "Spin–orbit coupling is left out, which can move the gradients at and beside Ta and W. In our tests it moved some heavy elements' by next to nothing, and Bi's in Bi₂Se₃ by over half.", "The gradient at Pd is what is left of large parts that cancel. In our repeats of gradients over 0.3 × 10²¹ V/m² that passed our other checks, our DFT code's and VASP's sizes differed by over a quarter at 3 of 36 sites of Pd and 12 of 55 of Pt.", "We haven't compared a gradient at W with measurement, so the known error doesn't cover it."], "caution": "Some of these results are doubtful; see the notes after them.", "structure": {"cell": {"a": 3.252, "c": 9.522}, "sites": [["Ta", "1a", 0, 0, 0], ["Ta", "2g", 0, 0, 0.327], ["W", "2h", 0.5, 0.5, 0.1709], ["Pd", "1d", 0.5, 0.5, 0.5]], "relaxed_in": "r²SCAN", "starting_structure": "a calculated one from the Alexandria database"}, "values": {"sites": {"Ta1": {"Vzz_1e21_V_per_m2": -5.16, "asymmetry": 0.0, "isotope": "181Ta", "quadrupole_coupling_size_MHz": 396, "highest_NQR_line_MHz": 84.8}, "Ta2": {"Vzz_1e21_V_per_m2": 12.2, "asymmetry": 0.0, "isotope": "181Ta", "quadrupole_coupling_size_MHz": 938, "highest_NQR_line_MHz": 201}, "W": {"Vzz_1e21_V_per_m2": 6.16, "asymmetry": 0.0}, "Pd": {"Vzz_1e21_V_per_m2": -6.04, "asymmetry": 0.0, "Vzz_axis": "along c (towards a neighbouring W)", "isotope": "105Pd", "quadrupole_coupling_size_MHz": 96.5, "highest_NQR_line_MHz": 28.9}}}, "ground_state": {"method": "r²SCAN", "program": "our DFT code", "energy_above_hull_meV_per_atom": 80, "magnetic_order": "none"}, "notes_on_the_results": {"notes": ["By Löwdin's projections, Pd's d orbitals hold 9.15 electrons, and dxy + dx²−y² − (dxz + dyz)/2 − dz² is +0.06, with z along the axis of Vzz. These counts move charge from anions to cations, so they compare only between sites with like neighbours, and to about 0.03 electron. A positive imbalance makes Vzz more positive, but uneven p orbitals, which aren't counted, often outweigh it.", "At Ta1, Ta2 and W, a coarser mesh of k-points may change the gradient by up to a quarter, or by 0.04 × 10²¹ V/m² where it is small."]}, "run_times": {"this_property": ["Our DFT code, r²SCAN single point with electric field gradients (6 atoms, 3,888 k-points): 15 s on 16 vCPUs (Intel Xeon).", "Our DFT code, r²SCAN single point with electric field gradients (6 atoms, 1,960 k-points): 41 s on 4 vCPUs (Intel Xeon).", "Our DFT code, r²SCAN single point (6 atoms, 864 k-points): 20 s on 4 vCPUs (Intel Xeon).", "Together these used 8.1 vCPU-minutes."]}}